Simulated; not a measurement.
{"film": "Co", "face": "Co(0001)", "precursor": "CoH(PF3)4", "co_reactants": ["(CH3)3CNH2"], "about": "A calculated cycle of thermal atomic layer deposition (ALD), in growth on one face of the film itself, so it says nothing of nucleation on another material. Its values are calculated, and use a measurement only where they say so. The precursor and the process may never have been tried, and volatility wasn't calculated. * marks an adsorbed species, (g) a gas and (s) a solid. Formulas show which atoms are joined, and no multiple bonds.", "caveat": "In rev-vdW-DF2's tests of this slab with Cl, CO and an adatom, a finer k-mesh than the energies' moved an energy of adsorption by up to 0.02 eV (1.2%), a wider cell (where the site was the same) by 0.01 eV (0.7%), and more held layers by 0.02 eV (0.9%), where the percentages are of those energies' mean size. r²SCAN+rVV10 makes the clean slab a stronger magnet than rev-vdW-DF2 does (1.80 μB an atom against 1.67), and can stand apart on it: counted from CH₄ and H₂, it puts a C atom 0.67 eV higher, against at most 0.13 on the pure metals without spin.", "series": ["Thermal ALD on Co(0001) with (CH3)3CNH2, in which the metal's precursor changes", "Thermal ALD on Co(0001) from CoH(PF3)4, in which the co-reactant changes", "Thermal ALD from CoH(PF3)4 and (CH3)3CNH2, in which the film or its face changes"], "conditions": "CoH(PF3)4 at 10 Pa for 2 s, then (CH3)3CNH2 at 100 Pa for 10 s, each followed by 5 s in vacuum.", "method": {"slab": "The slab was cut from the crystal at rev-vdW-DF2's lattice (a = 2.478, c = 4.003 Å), and is 6.0 Å thick, with its lowest 50% of atoms held. It's a magnet in rev-vdW-DF2, with up to 1.7 μB on an atom, and the learned potentials that proposed its structures take no spin.", "dft": "Plane-wave PAW DFT in our DFT code. Each adsorbed fragment and each step was calculated alone on a slab about 11 to 14 Å wide. Learned potentials proposed poses and paths, and rev-vdW-DF2 gave the structures and the adsorbates' harmonic vibrations. r²SCAN+rVV10, optB88-vdW and RPBE are single points on those. optB88-vdW is close kin to rev-vdW-DF2, so their agreement shows little. RPBE has no dispersion, and can leave a molecule unbound on those structures, which acts as a false barrier to its landing, so its kinetics means little for bulky precursors.", "network": "The steps were listed by rule: the loss of each ligand, the scissions of small fragments, chosen transfers of H and of ligands, and the ways to volatile products. A step outside that list may be faster. A metal complex or silane that any of our cycles doses is taken only in the pose in which it lands, even where a step makes it on the face. Some have a form that is lower by 0.2 to about 2 eV, so such a step can be far too slow. A larger ligand breaks down only by the one or two routes that a rough search with the learned potential PET-MAD found easiest, and takes H in one order. That choice matters: for one Ru precursor, adding other cycles' carbon fragments cut the growth 7 to 600 times, and the precursor's own deposition thousands of times.", "rates": "Harmonic transition-state theory, on the adsorbates' own modes less a saddle's lowest, with those under 50 cm⁻¹ raised to that, and ideal gases with their full entropy. There's no tunnelling, and equivalent paths count once. Diffusion and a molecule's landing in its adsorbed state are assumed to have no barrier. An atom joins or leaves a solid, with no barrier, as a bare adatom. On a flat face a lone one usually lies well above the solid, so the last ligand may leave more easily at a real step or island. A metal atom can also do so with one of the face's O, as at a kink, and in a further run with one halogen. Either can give etching, which may or may not be real. Where DFT's layers of a compound film's own elements, or of Al or Zn, gather into islands, atoms also pass straight between those and the solids, which can speed etching as well as growth, though a step's values are a lone adatom's. Other atoms first have to leave theirs.", "simulation": "Our own mean-field rate equations, with 15 sites a nm² and nothing fitted to measurements, ran from the clean face for up to 100 cycles. Residues can go on building up for thousands, so even a growth that isn't marked as still changing may later fall, or stop. By-products never return, one with a metal, Si or B but no C or H leaves no faster than its vapour pressure in that functional allows (where it isn't also a reactant, and the calculated solids and 100 Pa of O2 can make it up; RPBE's is often many powers of ten above the others', and can give false etching), and the face keeps its structure. In a cycle, residues stay on top and block the face, and a solid that their chemical potentials favour is only noted. The precursor was also run by itself, on the steps that all its cycles on this face share, and once more with its metal's carbides, nitrides, oxides and phosphides free to grow and one atomic layer of the film within reach. Any carbon of its own can also become graphite, with no barrier, in a third such run, and in no other. In those three its own O, and its N except on a nitride, are crowded as its other fragments are. No other solid has a surface of its own, so the model can miss the growth of an oxide that ends a real window. The cycles ended sooner only where they repeated exactly, or were very slow to integrate. Any others are marked as still changing if their deposit varied by over 5% plus 0.005 atoms a nm² in the last 30, unless they swing. A swing's mean can depend on the time steps. Bare foreign adatoms that are under 1e-20 a site name no solid, unless the face also holds islands of them, or bare carbon chains.", "crowding": "A fragment's binding weakens as in DFT's layers of it, or of one with the same two or more atoms other than H, and steeply beyond the densest, which a small cell can make too sharp for a large ligand. Any other, and NH3, is raised by the layer's spreading pressure times its van der Waals footprint, and if it's volatile by at most its binding. Any attraction in DFT's layers is left out, unless single atoms gather into islands. A gas with a calculated vapour pressure counts as volatile above 1e-4 Pa, a sharp switch that can itself start or stop the growth. Only this cycle's own layers lend their curves, so another cycle on this face may crowd the same fragment differently. A molecule that may lie on top of the layer takes almost no room, so one that evaporates slowly can pile up past a layer. A metal complex's saddle is raised as its reactants are, and any other by the mean of its two sides. There are no hydrogen bonds between unlike species, so NH3 and H2O are hindered too much. In 5678 of our rev-vdW-DF2 calculations of a fragment or a saddle in a layer of another, made after this rule was chosen, the mean rise was 0.52 eV, and 0.80 eV by this rule, whose mean error was 0.50 eV (77% of the rises' mean size). 40% of those layers were of O, CO, Cl or F, and 75% on pure metals. A full layer can jam, since a step's products need their whole size in it, which can give a false lack of growth. Growth can be very sensitive to those sizes: making one residue 7% smaller cut one cycle's a hundredfold, and giving fragments that differ only in H their own sizes, in place of one, moved some onsets by over 200 K, in several functionals alike. The model also assumes that H crowds only H, that bare metal atoms crowd only each other, that a co-reactant's own O, N, halogen, Si, B, Al or Zn species crowd only each other (but for O beside a halide or oxide precursor), and that all the rest crowd each other. In DFT's layers those groups do crowd each other. The assumption stands in for a real layer's defects and for reactions on top of it, so the groups' amounts can add up to more than a real face holds. One further run has a single group. Where a layer was calculated in two cells, and its lone fragment binds more strongly in the wider one than in the narrower, that gain is left out, as is any smaller repulsion."}, "checks_against_measurements": ["This model missed our pass mark against published processes (70% of each outcome right, and temperatures within 50 K, better than guessing their median and 75% in order). So did an earlier version, whose cases guided its changes. It ran at its own doses, on flat faces, and is fitted to no case, but wasn't built blind to any. Growth counted, self-limited or not, at any temperature that the paper tried, unless one foreign solid stayed favoured. The figures are rev-vdW-DF2's. Its new cases are too few for a pass. Of 6 processes that grew the metal, it grew it in 3, but all of those are just old cases with one more dose. In 6 that grew an oxide or a nitride, it grew no metal, but nothing else either. For 7 precursors, its temperatures of decomposition were a mean 219 K from the published ones (42% of the absolute temperature; +162 K with its sign), or 120 K (23%; +40 K) if their carbon can become graphite, against 85 K for guessing their median. Many of the published ones are only upper bounds, and one is disputed. On the old cases, which are no test of the changes, it grew the metal in 19 of the 24 that did (RPBE in 4, and rev-vdW-DF2 in 2 if every adsorbate crowds every other), and wrongly in 3 of the 11 that didn't. It was off by 78 K (16%; +58 K) in 18 lowest reported temperatures of growth, against 47 K for guessing, and by 267 K (50%; +255 K) in 8 of decomposition, or 126 K (24%; +37 K) with graphite, against 86 K. Temperatures outside 50 to 650 °C count as those ends, and without graphite 9 of the 15 precursors didn't decompose below 650 °C. Most of the processes that grew the metal burn the ligands of Ru, Rh or Ir, and none confirms the model's growth from a chloride, or of a silicide or an aluminide.", "The model also missed our pass mark on published processes for Co, Cu, Ni, Pt, W and four nitrides, with no silicide or aluminide among them. They were listed beforehand, but the model was then changed after runs on closely related cycles, and a few weren't calculated. In rev-vdW-DF2 it grew the metal in 13 of 15 that did (7 if every adsorbate crowds every other, and 4 in RPBE), though two of those were only a Cu precursor's own decomposition. The count stayed at 13 until more of nitrogen's steps were added, which made it 14, but that came after these results had been seen, so the gain is no test. It grew the metal in just 2 of 12 more that had been set aside as poorer tests. It grew a conducting nitride in 2 of 10 that did, and only from 450 °C. Of 28 that gave an oxide, another nitride or nothing, it wrongly grew the conductor in 11 (4 with that crowding), and nothing in 14. With O₂ or O₃ as the only co-reactant, all 12 processes of Co, Cu, Ni and W really gave oxides, but it gave the metal in 7. It was off by a mean 122 K (23% of the absolute temperature; +89 K with its sign) in 11 lowest reported temperatures of growth, most of all on the nitrides, against 79 K for guessing their median. In 11 temperatures of decomposition, many only bounds and none on Cu or Ni, it was off by 264 K (51%; +264 K), or 135 K (26%; +84 K) with graphite, against 66 K. Those figures count as 650 °C the 2 that didn't grow below that, and the 7 that didn't decompose (1 with graphite).", "Against the tabulated enthalpies of 26 whole reactions of 12 precursors (halides, carbonyls and RuO₄), for each molecule of precursor, the mean absolute error was 1.57 eV (47% of the mean size) in rev-vdW-DF2, 1.59 (47%) in r²SCAN+rVV10, 1.94 (57%) in optB88-vdW and 1.76 (52%) in RPBE. Every one was too far uphill in every method, so the methods' spread doesn't show this error. VASP repeated three of them in all but RPBE, and was a further 0.05 to 0.36 eV uphill (2% to 13% of the error). In rev-vdW-DF2, 93 differences between them of over 0.3 eV (5.1 on average) were 15% off, and 95% had the right sign. So rev-vdW-DF2 missed our pass mark (0.5 eV and 15%). For 3 that burn two precursors' ligands, the mean absolute error was 5.53 eV (8.9% of the mean size) in rev-vdW-DF2, 4.46 (7.1%) in r²SCAN+rVV10, 5.67 (9.1%) in optB88-vdW and 4.88 (7.8%) in RPBE. So rev-vdW-DF2 missed our pass mark (the same).", "Against 15 barriers of small molecules on Ru, Rh, Ir and NiAl, derived from measurements (three are those of functionals that match molecular beams, one of them RPBE), the mean absolute error was 0.41 eV (46% of the mean size) in rev-vdW-DF2, 0.50 (55%) in r²SCAN+rVV10, 0.35 (39%) in optB88-vdW and 0.16 (18%) in RPBE. On average rev-vdW-DF2 put the 7 from the gas 0.56 eV (77%) too low, the 5 splittings on the surface 0.29 eV (31%) too low and the 3 recombinations 0.28 eV (22%) too high. In rev-vdW-DF2, 29 differences between them of over 0.2 eV (0.87 on average) were 58% off, and 86% had the right sign. So rev-vdW-DF2 missed our pass mark (0.2 eV and 25%, with differences under 50% off and 85% right in sign). RPBE met it. Trends between faces are barely tested. No measured case had a halogen, a precursor or a large ligand, or was on Mo or a silicide.", "Against 9 binding energies of H, O and small molecules on Ru, Rh and Ir, derived from measurements, the mean absolute error was 0.33 eV (29% of the mean size) in rev-vdW-DF2, 0.49 (43%) in r²SCAN+rVV10, 0.33 (29%) in optB88-vdW and 0.29 (25%) in RPBE. In rev-vdW-DF2, all of them were too strong. RPBE's error is mostly that of NH₃ and two alkanes, which it binds too weakly or not at all. In rev-vdW-DF2, 7 differences between them of over 0.2 eV (0.61 on average) were 25% off, and 100% had the right sign. So rev-vdW-DF2 missed our pass mark (0.2 eV and 25%, with differences under 50% off and 85% right in sign). Trends between faces are barely tested. No measured case had a halogen, a precursor or a large ligand, or was on Mo or a compound."], "this_network": {"fragments": 73, "steps": {"with a saddle": 108, "with no saddle on their lowest proposed path": 1, "with an estimated top": 1, "dropped, since a fragment of theirs falls apart by itself": 2, "left out for want of a value": 1}, "layers": 14, "left_out": ["CH3NH2* → CH3* + NH2*"]}, "how_steps_are_given": "Each functional's list is the reaction energy and the barrier (electronic, in eV), and log10 of the rate constant per second at 200, 300 and 400 °C. All are for the bare face, and count from reactants that lie apart, so crowding changes them. A rate is the constant times each reactant's coverage, and a landing's is for one site at its dose's pressure. The bonds and the prefactor are rev-vdW-DF2's, and the prefactor goes with the electronic barrier at 300 °C. The lists of fastest steps rank only scissions, chosen transfers and desorption, and not additions or most other reverse steps, which may be faster.", "cycle": {"simulation": "rev-vdW-DF2's at 400 °C", "outcome": "no growth of Co, with solid C favoured; the precursor by itself deposits more if its residues can form Co2P", "route": "A closed route for one unit of film, which doesn't run at any useful rate. It's pieced together from the commonest steps in any of that simulation's cycles, with a preference for taking up a co-reactant and for ordinary by-products.", "net": {"reaction": "CoH(PF3)4(g) + (CH3)3CNH2(g) → Co(s) + 4 PF3(g) + 1/4 C2H4(g) + HCN(g) + 5/2 CH4(g)", "electronic energy, and free energy at 200, 300 and 400 °C with each gas at 1 bar, in eV": {"rev-vdW-DF2": [3.29, -1.46, -2.35, -3.22], "r²SCAN+rVV10": [4.16, -0.59, -1.48, -2.35], "optB88-vdW": [3.11, -1.64, -2.53, -3.4], "RPBE": [1.91, -2.84, -3.73, -4.6]}, "agreement": "The functionals agree on the sign at 300 °C, where they differ by up to 2.25 eV, or 89% of its mean size.", "by_other_methods": {"about": "Enthalpy at 298 K, partly from measurement. The gases and the solid's free atoms are in each method, in Gaussians, with rev-vdW-DF2's vibrations. The atoms condense by their elements' measured enthalpies of sublimation (CRC Handbook, 2000), and a compound forms from its elements in rev-vdW-DF2. It has no spin–orbit coupling, whose lowering of a heavy atom would put deposition further downhill. No rate or simulation uses it. Against the tabulated enthalpies of 12 reductions of gaseous halides and oxides by H₂, the mean absolute error was 0.46 eV (20% of the mean size) in ωB97M-V, 0.55 (23%) in ωB97M(2) and 0.35 (15%) in CCSD(T). So ωB97M-V missed our pass mark (0.5 eV and 15%). On the 26 reactions by which the slabs' methods were checked, the mean absolute error was 0.72 eV (21% of the mean size) in ωB97M-V, 0.85 (25%) in ωB97M(2) and 0.32 (9.4%) in CCSD(T). On the 3 that burn ligands, the mean absolute error was 1.68 eV (2.7% of the mean size) in ωB97M-V, 1.68 (2.7%) in ωB97M(2) and 0.32 (2.1%) in CCSD(T) (on the 1 that gave a value). No scored case had Rh or Ir. The double hybrid ωB97M(2) can break down on Ni and Co complexes: it gives 4.0 eV for Ni(CO)4 → Ni + 4 CO, over twice CCSD(T)'s 1.9. No scored case had Co.", "enthalpy_at_25_°C_eV": {"ωB97M-V": 1.73, "ωB97M(2)": 4.93}}}, "doses": [{"dose": "CoH(PF3)4", "sum": "CoH(PF3)4(g) + C* + N* → Co(s) + 4 PF3(g) + HCN(g)", "steps": [{"step": "CoH(PF3)4(g) → CoH(PF3)4*", "rev-vdW-DF2": [-0.56, 0.0, 3.6, 3.5, 3.0], "r²SCAN+rVV10": [-0.76, 0.0, 3.6, 3.6, 3.5], "optB88-vdW": [-0.78, 0.0, 3.6, 3.6, 3.5], "RPBE": [0.36, 0.36, -5.4, -4.5, -3.8]}, {"step": "CoH(PF3)4* → Co(PF3)4* + H*, with no saddle by assumption", "note": "Many starts of CoH(PF3)4* fell apart as they relaxed on the learned potential PET-MAD, so the simulation lets it split and rejoin with no saddle, beside any path that has one. DFT didn't test that.", "reaction_energy_eV": {"rev-vdW-DF2": -0.72, "r²SCAN+rVV10": -1.08, "optB88-vdW": -0.59, "RPBE": 0.84}}, {"step": "Co(PF3)4* → Co(PF3)3* + PF3*", "rev-vdW-DF2": [-1.74, 0.55, 7.6, 8.5, 9.2], "r²SCAN+rVV10": [-1.83, 0.74, 5.5, 6.9, 7.8], "optB88-vdW": [-1.69, 0.6, 7.0, 8.1, 8.9], "RPBE": [-1.85, 0.78, 5.1, 6.5, 7.5], "bonds_at_the_saddle": "Co–P 2.83 Å", "log10_prefactor": 13.3}, {"step": "Co(PF3)3* → Co(PF3)2* + PF3*", "rev-vdW-DF2": [-0.19, 0.36, 8.6, 9.3, 9.7], "r²SCAN+rVV10": [-0.03, 0.42, 7.9, 8.7, 9.3], "optB88-vdW": [-0.18, 0.38, 8.4, 9.1, 9.6], "RPBE": [-0.28, 0.47, 7.5, 8.3, 8.9], "bonds_at_the_saddle": "Co–F 2.64 Å", "log10_prefactor": 12.5}, {"step": "Co(PF3)2* → Co(PF3)* + PF3*", "note": "In DFT further bonds parted beyond its top.", "rev-vdW-DF2": [-0.12, 0.19, 10.9, 11.2, 11.4], "r²SCAN+rVV10": [-0.13, 0.14, 11.4, 11.6, 11.8], "optB88-vdW": [-0.1, 0.22, 10.6, 10.9, 11.2], "RPBE": [-0.32, 0.16, 11.1, 11.4, 11.6], "bonds_at_the_saddle": "Co–P 2.86 Å", "log10_prefactor": 12.8}, {"step": "Co(PF3)* → Co* + PF3*", "note": "Its lowest proposed path had no saddle. Any further barrier is the height of a pose on that path over the lowest one.", "rev-vdW-DF2": [-0.09, 0.0, 12.6, 12.5, 12.5], "r²SCAN+rVV10": [-0.09, 0.0, 12.4, 12.4, 12.3], "optB88-vdW": [-0.09, 0.0, 12.7, 12.6, 12.5], "RPBE": [-0.2, 0.0, 13.0, 12.9, 12.8], "log10_prefactor": 12.5}, {"step": "PF3* → PF3(g)", "times": "4", "rev-vdW-DF2": [1.5, 1.5, 1.5, 4.0, 5.8], "r²SCAN+rVV10": [1.77, 1.77, -1.5, 1.6, 3.8], "optB88-vdW": [1.48, 1.48, 1.6, 4.1, 5.9], "RPBE": [0.85, 0.85, 8.3, 9.7, 10.6], "log10_prefactor": 17.2}, {"step": "C* + N* → CN*", "rev-vdW-DF2": [-0.22, 1.63, -3.7, -0.7, 1.4], "r²SCAN+rVV10": [-1.23, 1.17, 1.2, 3.4, 4.9], "optB88-vdW": [-0.25, 1.64, -3.8, -0.8, 1.4], "RPBE": [-0.56, 1.47, -2.0, 0.7, 2.6], "bonds_at_the_saddle": "C–N 1.82 Å", "log10_prefactor": 13.6}, {"step": "CN* + H* → HCN*", "rev-vdW-DF2": [-0.03, 0.89, 4.2, 5.9, 7.0], "r²SCAN+rVV10": [0.04, 1.07, 2.4, 4.3, 5.7], "optB88-vdW": [-0.03, 0.91, 4.0, 5.7, 6.9], "RPBE": [-0.04, 0.91, 4.0, 5.7, 6.9], "bonds_at_the_saddle": "C–H 1.60 Å", "log10_prefactor": 13.7}, {"step": "HCN* → HCN(g)", "rev-vdW-DF2": [1.91, 1.91, -3.1, 0.4, 2.8], "r²SCAN+rVV10": [2.08, 2.08, -4.9, -1.1, 1.5], "optB88-vdW": [1.76, 1.76, -1.4, 1.7, 3.9], "RPBE": [1.01, 1.01, 6.5, 8.3, 9.5], "log10_prefactor": 17.2}, {"step": "Co* → Co(s)", "reaction_energy_eV": {"rev-vdW-DF2": -1.03, "r²SCAN+rVV10": -0.95, "optB88-vdW": -0.98, "RPBE": -0.94}}]}, {"dose": "(CH3)3CNH2", "sum": "(CH3)3CNH2(g) → 1/4 C2H4(g) + 5/2 CH4(g) + C* + N*", "steps": [{"step": "(CH3)3CNH2(g) → (CH3)3CNH2*", "rev-vdW-DF2": [-1.14, 0.0, 5.0, 4.9, 4.9], "r²SCAN+rVV10": [-1.28, 0.0, 5.0, 4.9, 4.9], "optB88-vdW": [-1.21, 0.0, 5.0, 4.9, 4.9], "RPBE": [-0.12, 0.0, 1.3, 1.3, 1.3]}, {"step": "(CH3)3CNH2* → CH3C(CH2)(CH3)NH2* + H*", "rev-vdW-DF2": [0.1, 0.83, 5.0, 6.2, 7.2], "r²SCAN+rVV10": [0.05, 0.93, 3.9, 5.4, 6.4], "optB88-vdW": [0.23, 0.94, 3.8, 5.3, 6.4], "RPBE": [0.54, 1.17, 1.4, 3.3, 4.7], "bonds_at_the_saddle": "C–H 1.58 Å", "log10_prefactor": 13.6}, {"step": "CH3C(CH2)(CH3)NH2* → CH3C(CH)(CH3)NH2* + H*", "rev-vdW-DF2": [-0.27, 0.39, 10.2, 10.7, 11.1], "r²SCAN+rVV10": [-0.14, 0.55, 8.5, 9.3, 9.9], "optB88-vdW": [-0.2, 0.46, 9.4, 10.1, 10.6], "RPBE": [-0.13, 0.52, 8.8, 9.5, 10.1], "bonds_at_the_saddle": "C–H 1.61 Å", "log10_prefactor": 14.2}, {"step": "CH3C(CH)(CH3)NH2* → CH3C(C)(CH3)NH2* + H*", "rev-vdW-DF2": [-0.26, 0.28, 11.1, 11.5, 11.8], "r²SCAN+rVV10": [-0.13, 0.49, 8.8, 9.6, 10.2], "optB88-vdW": [-0.23, 0.31, 10.8, 11.2, 11.5], "RPBE": [-0.2, 0.38, 10.0, 10.6, 11.0], "bonds_at_the_saddle": "C–H 1.62 Å", "log10_prefactor": 14.0}, {"step": "CH3C(C)(CH3)NH2* → CH3C(C)(CH2)NH2* + H*", "rev-vdW-DF2": [0.3, 1.18, 1.5, 3.4, 4.8], "r²SCAN+rVV10": [0.29, 1.27, 0.5, 2.6, 4.1], "optB88-vdW": [0.44, 1.29, 0.4, 2.5, 4.0], "RPBE": [0.67, 1.43, -1.1, 1.2, 2.9], "bonds_at_the_saddle": "C–H 1.61 Å", "log10_prefactor": 13.8}, {"step": "CH3C(C)(CH2)NH2* → CH3C(C)NH2* + CH2*", "rev-vdW-DF2": [-0.16, 0.4, 9.3, 10.0, 10.4], "r²SCAN+rVV10": [-0.03, 0.43, 8.9, 9.7, 10.2], "optB88-vdW": [-0.14, 0.44, 8.9, 9.6, 10.1], "RPBE": [-0.13, 0.51, 8.1, 9.0, 9.6], "bonds_at_the_saddle": "C–C 2.03 Å", "log10_prefactor": 13.5}, {"step": "CH3C(C)NH2* → CH2C(C)NH2* + H*", "rev-vdW-DF2": [0.09, 1.04, 3.2, 4.9, 6.1], "r²SCAN+rVV10": [-0.06, 0.98, 3.9, 5.5, 6.6], "optB88-vdW": [0.2, 1.13, 2.3, 4.1, 5.4], "RPBE": [0.23, 1.24, 1.0, 3.1, 4.6], "bonds_at_the_saddle": "C–H 1.46 Å", "log10_prefactor": 14.1}, {"step": "CH2C(C)NH2* → CHC(C)NH2* + H*", "rev-vdW-DF2": [-0.1, 0.48, 9.3, 10.0, 10.5], "r²SCAN+rVV10": [0.04, 0.7, 7.0, 8.1, 8.9], "optB88-vdW": [-0.06, 0.54, 8.7, 9.5, 10.1], "RPBE": [-0.03, 0.58, 8.2, 9.1, 9.8], "bonds_at_the_saddle": "C–H 1.65 Å", "log10_prefactor": 14.2}, {"step": "CHC(C)NH2* → CC(C)NH2* + H*", "rev-vdW-DF2": [0.08, 0.64, 7.6, 8.6, 9.3], "r²SCAN+rVV10": [0.14, 0.88, 5.0, 6.4, 7.5], "optB88-vdW": [0.13, 0.7, 6.9, 8.0, 8.8], "RPBE": [0.16, 0.74, 6.4, 7.6, 8.5], "bonds_at_the_saddle": "C–H 1.70 Å", "log10_prefactor": 14.2}, {"step": "CC(C)NH2* → CCNH2* + C*", "rev-vdW-DF2": [0.34, 1.12, 1.9, 3.9, 5.4], "r²SCAN+rVV10": [0.55, 1.24, 0.6, 2.9, 4.5], "optB88-vdW": [0.35, 1.13, 1.8, 3.9, 5.3], "RPBE": [0.52, 1.22, 0.8, 3.0, 4.6], "bonds_at_the_saddle": "C–C 1.99 Å", "log10_prefactor": 13.8}, {"step": "CCNH2* → CNH2* + C*", "rev-vdW-DF2": [0.13, 0.93, 2.9, 4.6, 5.7], "r²SCAN+rVV10": [0.7, 1.37, -1.8, 0.7, 2.5], "optB88-vdW": [0.13, 0.95, 2.7, 4.4, 5.6], "RPBE": [0.3, 1.06, 1.5, 3.4, 4.8], "bonds_at_the_saddle": "C–C 1.91 Å", "log10_prefactor": 12.7}, {"step": "CNH2* → CNH* + H*", "rev-vdW-DF2": [0.19, 1.2, 1.4, 3.3, 4.6], "r²SCAN+rVV10": [0.07, 1.2, 1.4, 3.3, 4.6], "optB88-vdW": [0.18, 1.25, 0.8, 2.8, 4.2], "RPBE": [0.19, 1.35, -0.2, 2.0, 3.5], "bonds_at_the_saddle": "N–H 1.46 Å", "log10_prefactor": 13.8}, {"step": "CNH* → CN* + H*", "rev-vdW-DF2": [-0.43, 0.74, 6.1, 7.2, 8.0], "r²SCAN+rVV10": [-0.73, 0.54, 8.2, 9.0, 9.5], "optB88-vdW": [-0.37, 0.8, 5.4, 6.7, 7.6], "RPBE": [-0.18, 0.89, 4.5, 5.9, 6.9], "bonds_at_the_saddle": "N–H 1.36 Å", "log10_prefactor": 13.7}, {"step": "CN* → C* + N*", "rev-vdW-DF2": [0.22, 1.84, -6.4, -3.0, -0.7], "r²SCAN+rVV10": [1.23, 2.4, -12.3, -7.9, -4.8], "optB88-vdW": [0.25, 1.89, -6.8, -3.4, -1.0], "RPBE": [0.56, 2.03, -8.4, -4.7, -2.1], "bonds_at_the_saddle": "C–N 1.82 Å", "log10_prefactor": 13.2}, {"step": "C* + H* → CH*", "times": "3/2", "rev-vdW-DF2": [-0.28, 0.75, 5.6, 7.0, 8.0], "r²SCAN+rVV10": [-0.4, 0.82, 4.9, 6.4, 7.5], "optB88-vdW": [-0.33, 0.76, 5.5, 7.0, 8.0], "RPBE": [-0.44, 0.75, 5.6, 7.0, 8.0], "bonds_at_the_saddle": "C–H 1.66 Å", "log10_prefactor": 13.7}, {"step": "CH* + H* → CH2*", "times": "3/2", "rev-vdW-DF2": [0.38, 0.57, 7.3, 8.4, 9.1], "r²SCAN+rVV10": [0.24, 0.61, 6.9, 8.0, 8.8], "optB88-vdW": [0.37, 0.59, 7.1, 8.2, 9.0], "RPBE": [0.31, 0.56, 7.4, 8.4, 9.2], "bonds_at_the_saddle": "C–H 1.58 Å", "log10_prefactor": 13.4}, {"step": "CH2* + H* → CH3*", "times": "5/2", "rev-vdW-DF2": [-0.1, 0.55, 7.5, 8.6, 9.4], "r²SCAN+rVV10": [-0.29, 0.56, 7.5, 8.6, 9.3], "optB88-vdW": [-0.14, 0.55, 7.5, 8.6, 9.4], "RPBE": [-0.22, 0.55, 7.6, 8.7, 9.4], "bonds_at_the_saddle": "C–H 1.71 Å", "log10_prefactor": 13.5}, {"step": "CH3* + H* → CH4*", "times": "5/2", "rev-vdW-DF2": [0.22, 1.1, 2.5, 4.6, 6.1], "r²SCAN+rVV10": [0.35, 1.29, 0.4, 2.9, 4.7], "optB88-vdW": [0.06, 1.04, 3.2, 5.2, 6.6], "RPBE": [-0.34, 0.93, 4.4, 6.2, 7.5], "bonds_at_the_saddle": "C–H 1.57 Å", "log10_prefactor": 14.3}, {"step": "CH4* → CH4(g)", "times": "5/2", "rev-vdW-DF2": [0.13, 0.13, 11.5, 11.5, 11.5], "r²SCAN+rVV10": [0.16, 0.16, 11.1, 11.2, 11.2], "optB88-vdW": [0.17, 0.17, 11.0, 11.1, 11.2], "RPBE": [-0.06, 0.0, 13.0, 13.1, 12.9], "log10_prefactor": 12.6}, {"step": "2 C* → C2*", "times": "1/4", "rev-vdW-DF2": [-0.29, 1.16, 1.1, 3.2, 4.8], "r²SCAN+rVV10": [-1.29, 0.87, 4.3, 5.9, 7.0], "optB88-vdW": [-0.31, 1.18, 0.9, 3.1, 4.6], "RPBE": [-0.58, 1.06, 2.2, 4.2, 5.5], "bonds_at_the_saddle": "C–C 1.90 Å", "log10_prefactor": 13.5}, {"step": "C2* + H* → CHC*", "times": "1/4", "rev-vdW-DF2": [-0.48, 0.74, 5.9, 7.3, 8.3], "r²SCAN+rVV10": [-0.34, 0.94, 3.8, 5.6, 6.8], "optB88-vdW": [-0.49, 0.76, 5.7, 7.1, 8.1], "RPBE": [-0.53, 0.78, 5.5, 7.0, 8.0], "bonds_at_the_saddle": "C–H 1.69 Å", "log10_prefactor": 13.9}, {"step": "CHC* + H* → C2H2*", "times": "1/4", "rev-vdW-DF2": [-0.25, 0.68, 6.4, 7.6, 8.5], "r²SCAN+rVV10": [-0.32, 0.85, 4.6, 6.2, 7.3], "optB88-vdW": [-0.28, 0.7, 6.2, 7.5, 8.4], "RPBE": [-0.34, 0.73, 5.9, 7.2, 8.2], "bonds_at_the_saddle": "C–H 1.68 Å", "log10_prefactor": 13.6}, {"step": "C2H2* + H* → CH2CH*", "times": "1/4", "rev-vdW-DF2": [0.77, 0.94, 2.6, 4.4, 5.7], "r²SCAN+rVV10": [0.94, 0.98, 2.2, 4.1, 5.4], "optB88-vdW": [0.68, 0.93, 2.7, 4.5, 5.8], "RPBE": [0.64, 0.89, 3.1, 4.8, 6.0], "bonds_at_the_saddle": "C–H 1.22 Å", "log10_prefactor": 12.7}, {"step": "CH2CH* + H* → C2H4*", "times": "1/4", "rev-vdW-DF2": [-0.03, 0.49, 7.9, 8.9, 9.5], "r²SCAN+rVV10": [-0.16, 0.5, 7.9, 8.8, 9.5], "optB88-vdW": [-0.08, 0.53, 7.5, 8.5, 9.2], "RPBE": [-0.15, 0.53, 7.4, 8.5, 9.2], "bonds_at_the_saddle": "C–H 1.67 Å", "log10_prefactor": 13.2}, {"step": "C2H4* → C2H4(g)", "times": "1/4", "rev-vdW-DF2": [1.15, 1.15, 4.5, 6.6, 8.0], "r²SCAN+rVV10": [1.33, 1.33, 2.7, 5.1, 6.7], "optB88-vdW": [1.04, 1.04, 5.7, 7.6, 8.9], "RPBE": [0.28, 0.28, 13.0, 13.1, 13.1], "log10_prefactor": 16.7}]}]}, "competing_reactions": {"fastest_steps_of_each_reactant_and_ligand": {"CoH(PF3)4*": [{"step": "CoH(PF3)4* → Co(PF3)4* + H*, with no saddle by assumption", "values": "as above"}, {"step": "CoH(PF3)4* → CoH(PF3)4(g)", "rev-vdW-DF2": [0.56, 0.56, 12.2, 13.1, 13.1], "r²SCAN+rVV10": [0.76, 0.76, 10.1, 11.3, 12.1], "optB88-vdW": [0.78, 0.78, 9.9, 11.1, 12.0], "RPBE": [-0.36, 0.0, 13.0, 13.1, 13.1], "log10_prefactor": 18.0}, {"step": "CoH(PF3)4* → Co(PF3)4* + H*", "rev-vdW-DF2": [-0.72, 0.32, 10.6, 11.0, 11.3], "r²SCAN+rVV10": [-1.08, 0.26, 11.2, 11.5, 11.8], "optB88-vdW": [-0.59, 0.31, 10.7, 11.1, 11.4], "RPBE": [0.84, 0.99, 3.1, 4.6, 5.7], "bonds_at_the_saddle": "Co–H 1.84 Å", "log10_prefactor": 13.8}], "(CH3)3CNH2*": [{"step": "(CH3)3CNH2* → (CH3)3CNH2(g)", "rev-vdW-DF2": [1.14, 1.14, 5.8, 7.7, 9.1], "r²SCAN+rVV10": [1.28, 1.28, 4.3, 6.5, 8.0], "optB88-vdW": [1.21, 1.21, 5.0, 7.1, 8.5], "RPBE": [0.12, 0.12, 13.0, 13.1, 13.1], "log10_prefactor": 17.7}, {"step": "(CH3)3CNH2* → CH3C(CH2)(CH3)NH2* + H*", "values": "as above"}], "PF3*": [{"step": "PF3* → PF2* + F*", "rev-vdW-DF2": [0.04, 1.02, 2.2, 4.1, 5.4], "r²SCAN+rVV10": [-0.1, 1.09, 1.4, 3.4, 4.8], "optB88-vdW": [0.06, 1.04, 2.0, 3.9, 5.2], "RPBE": [0.24, 1.2, 0.3, 2.5, 4.0], "bonds_at_the_saddle": "P–F 2.15 Å", "log10_prefactor": 13.0}, {"step": "PF3* → PF3(g)", "values": "as above"}]}, "the_precursor_alone": {"about": "One dose and purge of the precursor on the clean face at 400 °C, in rev-vdW-DF2's simulation.", "gases_given_off_less_taken_up_per_nm2": {"PF3(g)": 380, "CoH(PF3)4(g)": -96, "H2(g)": 43, "HF(g)": 9.2}, "left_on_each_nm2": {"P*": 3.2, "F*": 0.34}, "one_of_its_routes": "CoH(PF3)4(g) → Co(s) + 4 PF3(g) + 1/2 H2(g)", "steps": [{"step": "CoH(PF3)4(g) → CoH(PF3)4*", "values": "as above"}, {"step": "CoH(PF3)4* → Co(PF3)4* + H*, with no saddle by assumption", "values": "as above"}, {"step": "Co(PF3)4* → Co(PF3)3* + PF3*", "values": "as above"}, {"step": "Co(PF3)3* → Co(PF3)2* + PF3*", "values": "as above"}, {"step": "Co(PF3)2* → Co(PF3)* + PF3*", "values": "as above"}, {"step": "Co(PF3)* → Co* + PF3*", "values": "as above"}, {"step": "PF3* → PF3(g)", "times": "4", "values": "as above"}, {"step": "2 H* → H2*, with no saddle by assumption", "times": "1/2", "note": "Many starts of H2* fell apart as they relaxed on the learned potential PET-MAD, so the simulation lets it split and rejoin with no saddle, beside any path that has one. DFT didn't test that.", "reaction_energy_eV": {"rev-vdW-DF2": 0.81, "r²SCAN+rVV10": 0.94, "optB88-vdW": 0.78, "RPBE": 0.78}}, {"step": "H2* → H2(g)", "times": "1/2", "rev-vdW-DF2": [0.29, 0.29, 11.6, 12.0, 12.3], "r²SCAN+rVV10": [0.34, 0.34, 11.0, 11.6, 11.9], "optB88-vdW": [0.22, 0.22, 12.4, 12.7, 12.9], "RPBE": [0.02, 0.02, 13.0, 13.1, 13.1], "log10_prefactor": 14.6}, {"step": "Co* → Co(s)", "values": "as above"}]}, "by_thermodynamics": {"about": "Each reactant's most favourable overall reaction by itself or with the film, whatever its rate, among the calculated solids and this network's gases, by rev-vdW-DF2's free energy at 300 °C.", "CoH(PF3)4": {"reaction": "CoH(PF3)4(g) → 1/3 Co2P(s) + 1/3 Co(s) + 11/3 PF3(g) + HF(g)", "electronic energy, and free energy at 200, 300 and 400 °C with each gas at 1 bar, in eV": {"rev-vdW-DF2": [1.97, -1.01, -1.58, -2.14], "r²SCAN+rVV10": [2.84, -0.13, -0.7, -1.27], "optB88-vdW": [2.02, -0.96, -1.53, -2.09], "RPBE": [1.36, -1.61, -2.18, -2.75]}, "agreement": "The functionals agree on the sign at 300 °C, where they differ by up to 1.48 eV, or 99% of its mean size."}, "(CH3)3CNH2": {"reaction": "(CH3)3CNH2(g) → 5/4 C(s) + 1/2 N2(g) + 11/4 CH4(g)", "electronic energy, and free energy at 200, 300 and 400 °C with each gas at 1 bar, in eV": {"rev-vdW-DF2": [-0.53, -2.19, -2.48, -2.77], "r²SCAN+rVV10": [-0.49, -2.15, -2.44, -2.73], "optB88-vdW": [-0.62, -2.29, -2.58, -2.87], "RPBE": [-0.92, -2.58, -2.88, -3.17]}, "agreement": "The functionals agree on the sign at 300 °C, where they differ by up to 0.44 eV, or 17% of its mean size."}}, "decomposition_in_the_gas": {"method": "Single points in Gaussian bases in our DFT code, on PBE0-D3(BJ) structures, for the single steps that a search with the learned potential OrbMol-v2 found likeliest. Saddles have transition-state theory's rates, and bonds that break without one a ceiling, from rejoining at every collision. The rates are for 10 Pa of the vapour in 100 Pa of N2, and are forward ones alone, so less is lost where the products rejoin. Surfaces, chains and routes of several steps aren't counted, and can be far faster. Against 5 measured rates of silanes' and aluminium alkyls' eliminations at high pressure, the rates were off by a mean factor of 18.1 in ωB97M-V, 19.8 in PBE0-D3(BJ) and 86.0 in r²SCAN-D4. As free-energy barriers, in ωB97M-V, 8 differences between them of over 0.2 eV (0.68 on average) were 29% off, and 100% had the right sign. So ωB97M-V missed our pass mark (tenfold, with differences under 50% off and 85% right in sign). No transition metal's rate was checked, nor the slowing at low pressure. These rates aren't in the simulation.", "CoH(PF3)4": {"fastest_at_400_°C": "CoH(PF3)4 → CoH(PF3)3 + PF3", "log10 of a ceiling on the calculated channels' forward rate per second at 200, 300 and 400 °C": {"ωB97M-V": [-0.3, 3.3, 5.7], "PBE0-D3(BJ)": [-1.5, 2.3, 5.0], "r²SCAN-D4": [-3.6, 0.6, 3.5], "ωB97M(2)": [-6.0, -1.4, 1.8], "CCSD(T)": [-2.4, 1.6, 4.3]}}, "(CH3)3CNH2": {"fastest_at_400_°C": "(CH3)3CNH2 → CH3C(CH3)NH2 + CH3", "log10 of a ceiling on the calculated channels' forward rate per second at 200, 300 and 400 °C": {"ωB97M-V": [-17.9, -11.6, -7.0], "PBE0-D3(BJ)": [-16.1, -9.9, -5.6], "r²SCAN-D4": [-13.8, -7.9, -3.9], "ωB97M(2)": [-18.6, -12.3, -7.6], "CCSD(T)": [-18.3, -11.8, -7.1]}}}}, "simulated_growth": {"about": "Simulated every 25 °C. Growth is the metal's atoms a nm² in the last cycle, and counts from 0.15. It's unlimited, as in chemical vapour deposition, if it's over 30 or if a dose of the precursor by itself still deposits over a quarter as much after 200 to 1,900 s of it, on the shared steps, which lack any traps or routes that this cycle's add. That deposit may then still be changing, by tenfold or more. What one reactant deposits otherwise is named at about that share, and etching is a net loss of the metal. Such rates assume an endless supply of gas. Self-limited growth needn't be saturated, since the cycle may clear the residues that stop a reactant by itself. A window is where growth is self-limited, the metal's share of the deposit is within 9 at.% of the film's, the precursor doesn't go on depositing with its residues, and no foreign solid is named. One is named only if it's favoured at the end of every dose (in unlimited growth, of the precursor's), among the elements and the incomplete set of compounds, nearly all binary, that were calculated. The face also has to hold over one atom a nm² of each of its foreign elements, even if only in whole ligands, so a solid may be favoured within a window too. Of several, the one that gains most for each of its atoms is named, though another may be more stable. All four functionals put every checked deposition from a halide, a carbonyl or RuO4 too far uphill, by about half of its enthalpy's mean size, so a lack of growth, or etching, may be false even where they agree.", "doubt": "Near or below the simulated amounts of C*, DFT's layers rebuild the face or react, so their saturation is unsure, and a real face may go on reacting.", "rev-vdW-DF2": {"outcomes": {"50 to 200 °C": "no growth of Co, with solid C favoured", "225 to 650 °C": "no growth of Co, with solid C favoured; the precursor by itself deposits more if its residues can form Co2P"}, "°C": [100, 150, 200, 250, 300, 350, 400], "Co in a cycle": [0, 0, 0, 0, 0, 0, 0], "Co from the precursor alone": [1.2, 4.2, 3.6, 1.1, 1.2, 1.3, 1.4], "the same if its residues can form solids": [0.036, 0.59, 2.0, 5.6, 18, 44, 94], "at_400_°C_where_the_cycles_give_no_growth": {"left_on_each_nm2": {"C*": 9.5, "P*": 3.1, "N*": 0.073}, "most_limiting_step": "CoH(PF3)4* → CoH(PF3)3* + PF3*, in the dose and purge of CoH(PF3)4. Its barrier on the bare face is 0.56 eV. Made ten times faster both ways, it raises the growth a few cycles later from 3.3e-05 to 0.00033, the most of 28 tried that pile up no residue. Over the last 20 of 200 more cycles the mean growth is 0.00033 with that haste, and 3.3e-05 without."}}, "r²SCAN+rVV10": {"outcomes": {"50 to 500 °C": "no growth of Co, with solid C favoured", "525 to 650 °C": "no growth of Co, with solid C favoured; the precursor by itself deposits more if its residues can form Co2P"}, "°C": [100, 150, 200, 250, 300, 350, 400], "Co in a cycle": [0, 0, 0, 0, 0, 0, 0], "Co from the precursor alone": [0.026, 0.028, 0.036, 0.059, 0.29, 1.1, 2.1], "the same if its residues can form solids": [0.021, 0.028, 0.047, 0.07, 0.11, 0.21, 0.94], "at_400_°C_where_the_cycles_give_no_growth": {"left_on_each_nm2": {"C2*": 4.3, "C*": 0.81, "F*": 0.3, "P*": 0.12}, "most_limiting_step": "CoH(PF3)4* → CoH(PF3)3* + PF3*, in the dose and purge of CoH(PF3)4. Its barrier on the bare face is 0.53 eV. Made ten times faster both ways, it raises the growth a few cycles later from 5.6e-05 to 0.00055, the most of 25 tried that pile up no residue. Over the last 20 of 200 more cycles the mean growth is 0.00055 with that haste, and 5.5e-05 without."}}, "optB88-vdW": {"outcomes": {"50 to 200 °C": "no growth of Co, with solid C favoured", "225 to 650 °C": "no growth of Co, with solid C favoured; the precursor by itself deposits more if its residues can form Co2P"}, "°C": [100, 150, 200, 250, 300, 350, 400], "Co in a cycle": [0, 0, 0, 0, 0, 0, 0], "Co from the precursor alone": [2.9, 24, 68, 4.2, 3.0, 2.8, 1.5], "the same if its residues can form solids": [0.16, 3.8, 20, 72, 210, 530, 930], "at_400_°C_where_the_cycles_give_no_growth": {"left_on_each_nm2": {"C*": 9.3, "P*": 3.2}, "most_limiting_step": "CoH(PF3)4* → CoH(PF3)3* + PF3*, in the dose and purge of CoH(PF3)4. Its barrier on the bare face is 0.56 eV. Made ten times faster both ways, it raises the growth a few cycles later from 3.5e-05 to 0.00035, the most of 22 tried that pile up no residue. Over the last 20 of 200 more cycles the mean growth is 0.00035 with that haste, and 3.5e-05 without."}}, "RPBE": {"outcomes": {"50 to 650 °C": "no growth of Co"}, "°C": [100, 150, 200, 250, 300, 350, 400], "Co in a cycle": [0, 0, 0, 0, 0, 0, 0], "Co from the precursor alone": [0, 0, 0, 0, 0, 0, 0], "at_400_°C_where_the_cycles_give_no_growth": {"left_on_each_nm2": {}}}, "rev-vdW-DF2, if every adsorbate crowds every other": {"50 to 225 °C": "no growth of Co, with solid C favoured", "250 to 650 °C": "no growth of Co, with solid C favoured; the precursor by itself deposits more if its residues can form Co2P"}}, "one_simulated_cycle": {"about": "Cycle 100 of rev-vdW-DF2's simulation at 400 °C, on each nm². Only the largest amounts are given.", "doses": [{"dose": "CoH(PF3)4", "gases_given_off_less_taken_up": {}, "left_after_its_purge": {"C*": 9.5, "P*": 3.1, "N*": 0.074}}, {"dose": "(CH3)3CNH2", "gases_given_off_less_taken_up": {}, "left_after_its_purge": {"C*": 9.5, "P*": 3.1, "N*": 0.073}}]}, "simulated_window_up_to_400_°C": {"rev-vdW-DF2": "none", "r²SCAN+rVV10": "none", "optB88-vdW": "none", "RPBE": "none", "agreement": "No functional has one.", "rev-vdW-DF2, if every adsorbate crowds every other": "none", "rev-vdW-DF2, if the steps whose tops weren't found have no barrier": "none"}}